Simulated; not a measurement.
{"fragment": "tmeda", "formula": "C6H16N2", "abbreviations": {"tmeda": "tetramethylethylenediamine, C6H16N2"}, "face": "CoSi₂(111)", "about": "Part of a network of reactions for the thermal atomic layer deposition of CoSi2 on itself. The slab was cut from the crystal at rev-vdW-DF2's lattice (a = 5.349 Å), and is 10.7 Å thick, with its lowest 50% of atoms held and Si outermost. In rev-vdW-DF2 it had the lowest surface energy of 18 endings of 9 low-index faces that aren't polar, each in its smallest cell, at chemical potentials midway between those of the film's equilibria with its two neighbouring solids. In rev-vdW-DF2's tests of this slab with Cl, CO and an adatom, a finer k-mesh than the energies' moved an energy of adsorption by up to 0.02 eV (1.6%), a wider cell (where the site was the same) by 0.01 eV (1.2%), and more held layers by 0.09 eV (7.5%), where the percentages are of those energies' mean size.", "method": "Plane-wave PAW DFT. rev-vdW-DF2 made the structures and vibrations, from starts that learned potentials proposed, and r²SCAN+rVV10, optB88-vdW and RPBE are single points on those structures. optB88-vdW is close kin to rev-vdW-DF2, so their agreement shows little, and RPBE has no dispersion, so it binds large fragments too weakly. A star marks what is adsorbed. Each fragment is alone in its cell on a clean face, where a film that grows is crowded and rough. Energies are electronic, with no zero-point energy unless they say so. The slab is Co36Si72, with its lowest 54 atoms held, in a cell of 1.12 nm² by 30 Å, with a dipole correction. Its k-mesh is 2×2 shifted for structures and 3×3 shifted for energies, which are extrapolated from a Gaussian smearing of 0.2 eV. Each energy had a search for lower electronic states. rev-vdW-DF2's also tested for a magnet, and the other methods have spin only where it found one. Free molecules and solids were relaxed in rev-vdW-DF2 too, in cells and meshes of their own, and each method has one cutoff for them and the slab. Atoms count as bonded within 1.22 times the sum of their covalent radii plus 0.1 Å, and hollows of different stacking aren't told apart. Wavenumbers are with the slab held still, so by the reduced mass the stretch of a bond to one of its atoms is too low, by up to about half where that atom is much the lighter.", "search": "The learned potential PET-MAD relaxed 112 starts, which were made by docking it at random sites. It then tried 96 changes to the lowest. Another learned potential relaxed 144 more starts. DFT relaxed 2 of the proposed structures.", "known_errors": ["Against 9 binding energies of H, O and small molecules on Ru, Rh and Ir, derived from measurements, the mean absolute error was 0.33 eV (29% of the mean size) in rev-vdW-DF2, 0.49 (43%) in r²SCAN+rVV10, 0.33 (29%) in optB88-vdW and 0.29 (25%) in RPBE. In rev-vdW-DF2, all of them were too strong. RPBE's error is mostly that of NH₃ and two alkanes, which it binds too weakly or not at all. In rev-vdW-DF2, 7 differences between them of over 0.2 eV (0.61 on average) were 25% off, and 100% had the right sign. So rev-vdW-DF2 missed our pass mark (0.2 eV and 25%, with differences under 50% off and 85% right in sign). Trends between faces are barely tested. No measured case had a halogen, a precursor or a large ligand, or was on Mo or a compound.", "A random 75 early fragments were searched again, about three times as hard and from another seed. In rev-vdW-DF2 that found a state over 0.1 eV lower (3% of a mean formation energy) in 6 of them, by at most 0.8 eV. The larger ones among them had had about 50 to 65 starts on PET-MAD, where later ones have 112."], "adsorption_energy_eV": {"reaction": "tmeda(g) → tmeda*", "rev-vdW-DF2": -1.64, "r²SCAN+rVV10": -1.88, "optB88-vdW": -1.7, "RPBE": 0.05, "range": "1.93 eV, 146% of their mean size (0.24 eV without RPBE)", "signs": "differ, but only by RPBE's"}, "formation_energy_eV": {"reaction": "6 CH4(g) + 2 NH3(g) → tmeda* + 7 H2(g)", "rev-vdW-DF2": 4.1, "r²SCAN+rVV10": 4.61, "optB88-vdW": 4.01, "RPBE": 7.21, "range": "3.20 eV, 64% of their mean size (0.60 eV without RPBE)", "signs": "agree"}, "desorption": {"about": "Whole, by detailed balance with an ideal gas, assuming that every collision sticks with no barrier, on 15 sites a nm². It may react sooner. The adsorbate's atoms vibrate harmonically on a rigid slab, with imaginary modes and those under 50 cm⁻¹ raised to that, which understates the entropy of what is loosely bound.", "°C": [200, 300, 400], "rev-vdW-DF2_zero_point_change_on_adsorbing_eV": 0.1, "free_energy_of_adsorption_at_10_Pa_eV": {"rev-vdW-DF2": [-0.09, 0.21, 0.51], "r²SCAN+rVV10": [-0.32, -0.02, 0.28], "optB88-vdW": [-0.14, 0.16, 0.46]}, "log10_rate_constant_per_s": {"rev-vdW-DF2": [2.9, 5.7, 7.6], "r²SCAN+rVV10": [0.4, 3.6, 5.9], "optB88-vdW": [2.4, 5.2, 7.2], "range": [2.5, 2.1, 1.7]}, "unbound_at_this_structure_or_too_weakly_bound_for_a_rate_in": ["RPBE"]}, "in_rev-vdW-DF2": {"bonded": "N to 1 Si (×2)", "bonds_to_the_slab_Å": {"N5–Si(s)": [2.14], "N16–Si(s)": [2.27]}, "own_bonds_Å": {"C1–N5": 1.48, "N5–C6": 1.48, "N5–C10": 1.5, "C10–C13": 1.52, "C13–N16": 1.48, "N16–C17": 1.48, "N16–C21": 1.48}, "bader_charge_e": -0.0, "bader_charges_e": {"C1": 0.27, "N5": -1.07, "C6": 0.28, "C10": 0.27, "C13": 0.29, "N16": -1.02, "C17": 0.29, "C21": 0.28}, "work_function_eV": {"clean": 5.15, "with_it": 3.22}, "largest_move_of_a_slab_atom_Å": 0.08, "wavenumbers_cm-1": "71 81 88 118 139 148 189 202 216 238 261 271 303 306 315 348 411 434 448 482 507 766 792 847 967 979 1004 1016 1039 1060 1074 1088 1131 1139 1169 1173 1219 1232 1271 1311 1339 1378 1386 1398 1405 1409 1417 1418 1421 1426 1435 1440 1442 1445 1451 1461 2882 2894 2899 2901 2910 2921 2936 2958 2994 2995 3001 3011 3037 3037 3039 3040", "poses_and_their_eV_above_it_on_the_structures_mesh": [["N to 1 Si (×2)", 0.0], ["N to 1 Si", 0.35]], "structure_Å": "C1 0.00 0.00 2.65; H2 0.31 -1.00 2.32; H3 -0.97 0.25 2.19; H4 -0.09 0.02 3.75; N5 1.01 0.99 2.22; C6 0.65 2.31 2.78; H7 0.79 2.31 3.88; H8 1.25 3.11 2.33; H9 -0.40 2.51 2.54; C10 2.36 0.50 2.64; H11 2.66 -0.25 1.89; H12 2.24 -0.04 3.60; C13 3.41 1.60 2.78; H14 3.47 1.94 3.83; H15 3.15 2.45 2.14; N16 4.77 1.19 2.35; C17 5.22 -0.08 2.93; H18 4.59 -0.91 2.58; H19 6.25 -0.28 2.59; H20 5.21 -0.03 4.03; C21 5.70 2.27 2.75; H22 5.36 3.22 2.32; H23 6.70 2.05 2.36; H24 5.73 2.35 3.86; Si(s) 1.00 1.08 0.08; Si(s) 4.77 1.08 0.08"}, "run_times": ["a search for a fragment's poses with the learned potential PET-MAD (132 atoms): 1,168 s on 16 vCPUs (Intel Xeon).", "relaxations with a learned potential, and not DFT (132 atoms): 28 s on one shared H100.", "rev-vdW-DF2 relaxation of a slab, 3 runs (108 to 132 atoms): 32 to 275 s each on 16 vCPUs (AMD EPYC, Intel Xeon).", "rev-vdW-DF2 single point on a slab, with a search for lower electronic states, 3 runs (108 to 132 atoms): 27 to 1,031 s each on 16 vCPUs (AMD EPYC, Intel Xeon).", "r²SCAN+rVV10 single point on a slab, with a search for lower electronic states, 2 runs (108 to 132 atoms): 159 to 184 s each on 16 vCPUs (AMD EPYC).", "optB88-vdW single point on a slab, with a search for lower electronic states, 2 runs (108 to 132 atoms): 43 to 53 s each on 16 vCPUs (AMD EPYC).", "RPBE single point on a slab, with a search for lower electronic states, 2 runs (108 to 132 atoms): 38 to 178 s each on 16 vCPUs (AMD EPYC, Intel Xeon).", "rev-vdW-DF2 force constants of an adsorbate by finite differences in the DFT code, 4 runs (132 atoms): 621 to 1,728 s each on 16 vCPUs (AMD EPYC, Intel Xeon)."]}